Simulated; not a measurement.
{"formula": "HgAsP", "space_group": "R3m", "property": "refractive index and optical absorption", "method": {"name": "r²SCAN+rVV10 by independent particles, moved to HSE06's gap, without excitons, local fields, phonons or spin–orbit coupling", "program": "dft", "known_error": "In our tests on 54 crystals with direct gaps over 1.2 eV, it missed the refractive index measured below the gap by 3% on average, while Abbe numbers were about a quarter too high, and absorption near the edge was often only half the measured."}, "notes": ["Local fields would lower the index and the absorption most for light polarised perpendicular to its layers. In our tests on four layered semiconductors, that index less the one within the layers was 0.2 to 0.6 too high, so a large birefringence may be half the real one, and a small one many times too small or of the wrong sign.", "Coordinates of k are in the reciprocal axes of the conventional cell.", "The remaining notes are on the crystal's structure and ground state.", "Without spin–orbit coupling, a narrow gap in r²SCAN+rVV10 of a compound of Sb, Te, Hg or Tl can be too wide as well as too narrow."], "caution": "Some of these results are doubtful; see the notes after them.", "values": {"refractive_index_at_long_wavelengths": 3.74, "electronic_permittivity": 14.0, "refractive_index_at_589_nm": 4.63, "refractive_index_at_589_nm_by_polarisation": {"across c": 4.66, "along c": 4.56}, "birefringence_at_long_wavelengths": 0.432, "birefringence_at_589_nm": 0.094, "abbe_number": null, "onset_of_direct_absorption_at_1_per_μm_eV": 1.47, "onset_above_band_gap_eV": 0.7, "onset_of_direct_absorption_at_10_per_μm_eV": 1.7, "direct_absorption_at_589_nm_per_μm": 45, "efficiency_of_an_ideal_solar_cell_0.5_μm_thick_by_direct_absorption_percent": 13.0}, "structure": {"cell": {"a": 3.414, "c": 22.035}, "sites": [["Hg", "3a", 0, 0, 0], ["As", "3a", 0, 0, 0.4755], ["P", "3a", 0, 0, 0.2016]], "relaxed_in": "r²SCAN+rVV10", "starting_structure": "a calculated one from the Alexandria database"}, "ground_state": {"method": "r²SCAN+rVV10", "program": "dft", "energy_above_hull_meV_per_atom": 62, "magnetic_order": "none"}, "notes_on_the_results": {"notes": ["Every transition is moved up by 0.12 eV, which makes the least direct gap 1.47 eV, as in HSE06. The band gap in HSE06 is 0.77 eV, and without phonons nothing is absorbed between the two.", "The transition across r²SCAN+rVV10's least direct gap, at the zone-boundary point k = (0, 0.5, 1), is allowed: its Kane energy 2|p|²/m is 5.04 eV, as a mean over polarisations (6.2 across c and 2.6 along c).", "The polarisations' onsets lie close together: their spread, from where one reaches 1 per μm to where all do, is 0.02 eV.", "Up to 8 eV, the mean ε₂, smoothed, has peaks of 18 at 2.1 eV and 21 at 4.0 eV.", "Light of 589 nm lies above the direct gap, so the index there is the real part of a complex one, which we haven't tested and which can change fast with the wavelength. The mean index doesn't rise from 656 nm to 486, where it is 5.13 and 3.41, so it has no Abbe number.", "Sunlight (AM1.5G) offers 56.1 mA/cm² above the band gap of 0.77 eV, of which a film 500 nm thick on a mirror, with no reflection at its front, absorbs 29.6 by direct transitions. With only the radiative loss of a perfect absorber with that gap, a film's efficiency would be 13.0%. With so indirect a gap a real film also absorbs with a phonon's help, as silicon does, and could be far more efficient.", "Spin–orbit coupling, which is left out, narrows the least direct gap by 0.07 eV, and may move the onsets by as much.", "The onsets share the error of HSE06's gap. In our tests on 27 semiconductors to which it gave under 1 eV, HSE06 missed the measured gap by 0.2 eV on average."]}, "run_times": {"this_property": ["HSE06 single point with band energies (3 atoms, 256 k-points, bands at 4 k-points): 14 s on 16 vCPUs (AMD EPYC).", "r²SCAN+rVV10 single point with independent-particle optics, 2 runs (3 atoms, 400 k-points): 9 s (1 k-point for the optics, 6 empty bands) and 62 s (15 empty bands) on 4 vCPUs (AMD EPYC).", "Together these used 8.5 vCPU-minutes."]}}